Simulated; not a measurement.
{"formula": "Ag2PdAlF6", "space_group": "P-1", "property": "Bader charges", "method": {"name": "r²SCAN, with Bader's analysis of the density", "program": "our DFT code", "known_error": "In our tests on over 100 crystals, our DFT code's and VASP's mean charges of an element differed by 0.01 e in the median, and by about 0.3 e at most, in perchlorates, where our DFT code's match a calculation with all the electrons."}, "notes": ["A Bader charge is not an oxidation state: in a salt it's usually smaller, and in an alloy it also counts how the atoms share the space.", "Our own script averages the atoms' charges, and gives any maximum of the density on a bond between two like atoms of a non-metal or metalloid to those atoms.", "The remaining notes are on the crystal's structure and ground state.", "r²SCAN can choose the wrong magnetic order, or give one to a crystal that really has none."], "caution": "The crystal's structure or ground state is in some doubt; see the notes after the results.", "values": {"mean_charges_e": {"Ag": 0.74, "Pd": 0.8, "Al": 2.64, "F": -0.82}, "mean_basin_volumes_Å3": {"Ag": 17.6, "Pd": 17.1, "Al": 3.0, "F": 12.1}}, "structure": {"cell": {"a": 5.101, "b": 5.279, "c": 5.475, "alpha": 65.44, "beta": 73.57, "gamma": 88.71}, "sites": [["Ag", "2i", 0.1974, 0.8092, 0.4822], ["Pd", "1a", 0, 0, 0], ["Al", "1e", 0.5, 0.5, 0], ["F", "2i", 0.2471, 0.38, 0.8864], ["F", "2i", 0.2519, 0.4306, 0.3302], ["F", "2i", 0.4041, 0.8567, 0.8419]], "relaxed_in": "r²SCAN", "starting_structure": "a calculated one from the Alexandria database"}, "ground_state": {"method": "r²SCAN", "program": "our DFT code", "energy_above_hull_meV_per_atom": 60, "magnetic_order": "antiferromagnetic"}, "notes_on_the_results": {"notes": ["The remaining notes are on the crystal's structure and ground state.", "Without a U, the gap in r²SCAN of a compound with moments on an open d shell can be several times too narrow."]}, "run_times": {"this_property": ["Our DFT code, r²SCAN single point with Bader charges (20 atoms, 168 k-points, spin-polarised): 71 s on 16 vCPUs (AMD EPYC)."]}}